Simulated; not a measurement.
{"formula": "Na2PtF6", "space_group": "P321", "property": "relaxed structure and formation energy", "method": {"name": "r²SCAN", "program": "our DFT code", "known_error": "On oxides and halides in our tests, it missed measured formation enthalpies by 0.07 eV per atom and volumes by 1% on average. Its competing phases and elements may have used any of our builds. Put on one zero, their energies agreed within 0.13 meV per atom in nine of ten, but about one magnetic run in fifty ended in another state."}, "notes": ["A learned potential took the relaxation's first steps, and DFT finished it. No distortion of lower symmetry was looked for, except any that an order of spins or orbitals brings, so the crystal may be unstable against one.", "The values with spin–orbit coupling rest on a further run, with no atom moved. All the others leave it out. In our tests on six compounds, our DFT code and VASP differed by 0.01 eV per atom on average in the coupling's effect on the formation energy.", "The hull is built from a list of measured and predicted phases of these elements, in the same method. Most of those were relaxed by a learned potential and then loosely by DFT, which in a few left the potential's cell as it was.", "In our tests the cohesive energies of 22 transition metals missed by 0.4 eV per atom on average, and a compound carries its elements' errors in proportion.", "A label such as Na1 counts that element's sites, in the structure's order.", "The formation energy is relative to bcc Na, fcc Pt and F₂ molecules.", "In our tests on compounds of Rh, Ir, Pd, Pt or Au with oxygen or a halogen, the gap in r²SCAN was typically 30 to 50% narrower than HSE06's, which may itself be too wide.", "With spin–orbit coupling a gap in r²SCAN is usually too narrow, so it needn't be nearer the real one than the gap without."], "values": {"formation_energy_eV_per_atom": -2.306, "energy_above_hull_meV_per_atom": 0, "cohesive_energy_eV_per_atom": 3.76, "band_gap_eV": 3.32, "gap_is_direct": false, "least_direct_gap_eV": 3.35, "density_g_per_cm3": 4.62, "volume_Å3_per_atom": 14.18, "magnetic_order": "none", "formation_energy_with_spin_orbit_eV_per_atom": -2.322, "band_gap_with_spin_orbit_eV": 3.11, "least_direct_gap_with_spin_orbit_eV": 3.11, "dimensions_of_bonding": 3, "is_polar": false, "nearest_neighbours_Å": {"Pt–F": 1.94, "Na–F": 2.22}, "neighbours": {"Na1": "6 F (2 at 2.28, 2 at 2.31 and 2 at 2.38 Å) [NaF₆ octahedron, angles 67 to 105°]", "Na2": "6 F (2 at 2.22, 2 at 2.30 and 2 at 2.31 Å) [NaF₆ octahedron, angles 72 to 102°]", "Pt1 and Pt2": "6 F at 1.94 to 1.95 Å [PtF₆ octahedron, angles 85 to 93°]", "F1, F2 and F3": "1 Pt at 1.94 to 1.95 Å and 2 Na at 2.22 to 2.38 Å"}, "shortest_distances_of_other_pairs_Å": {"Na–Pt": 3.27}, "lowest_mixture_of_other_formulas": [{"formula": "Na3PtF6", "space_group": "P2_1/c", "share_of_atoms": 0.556, "formation_energy_eV_per_atom": -2.361, "structure_is_by_analogy": true}, {"formula": "NaPtF6", "space_group": "R-3", "share_of_atoms": 0.444, "formation_energy_eV_per_atom": -1.869, "structure_is_by_analogy": true}], "energy_above_that_mixture_meV_per_atom": -164}, "structure": {"cell": {"a": 9.301, "c": 5.11}, "sites": [["Na", "3e", 0.3676, 0, 0], ["Na", "3f", 0.7014, 0, 0.5], ["Pt", "1a", 0, 0, 0], ["Pt", "2d", "1/3", "2/3", 0.4967], ["F", "6g", 0.095, 0.2016, 0.2086], ["F", "6g", 0.1348, 0.5849, 0.2821], ["F", "6g", 0.2208, 0.4671, 0.7107]], "relaxed_in": "r²SCAN", "before_relaxation": {"source": "a calculated one from the Materials Project", "space_group": "P321", "cell": {"a": 9.258, "c": 5.099}, "sites": [["Na", "3e", 0.3681, 0, 0], ["Na", "3f", 0.7018, 0, 0.5], ["Pt", "1a", 0, 0, 0], ["Pt", "2d", "1/3", "2/3", 0.497], ["F", "6g", 0.0953, 0.2034, 0.2096], ["F", "6g", 0.1332, 0.5851, 0.2808], ["F", "6g", 0.2193, 0.4654, 0.7123]]}}, "notes_on_the_results": {"notes": ["Through its 6 F, Na1 shares an edge with 1 Pt, and corners with 6 Na (Na–F–Na 122 to 124°) and 4 Pt. Through its 6 F, Na2 shares edges with 2 Pt, and corners with 6 Na (Na–F–Na 122 to 124°) and 2 Pt. Through its 6 F, each Pt shares edges with 3 Na, and corners with 6 Na.", "Another structure of this formula, one built by analogy in space group P4_2/mnm, lies 2 meV per atom above the crystal, which counts as a tie, and its volume is about 2% smaller.", "The relaxed crystal is itself among the listed phases, one from the Materials Project, and the Materials Project or the COD lists a sample in its space group.", "No moments survive from a start with parallel spins.", "The band gap is indirect, from A to H. The least direct gap lies at A."]}, "run_times": {"relaxation_and_ground_state": ["Our DFT code, r²SCAN single point, 2 runs (27 atoms): 16 s (18 k-points) and 42 s (36 k-points, spin-polarised) on 4 vCPUs (AMD EPYC).", "Our DFT code, r²SCAN single point (27 atoms, 128 k-points): 16 s on 16 vCPUs (AMD EPYC).", "Our DFT code, r²SCAN relaxation (27 atoms, 36 k-points, 5 steps): 15 s on 16 vCPUs (AMD EPYC).", "Our DFT code, r²SCAN single point with band energies, 2 runs (27 atoms, 36 k-points): 18 s (bands at 40 k-points) and 22 s (bands at 57 k-points) on 16 vCPUs (AMD EPYC).", "Our DFT code, r²SCAN+SOC single point with band energies, 2 runs (27 atoms, 18 k-points): 27 s (bands at 10 k-points) and 29 s (with a search for the band edges over many further k-points) on 16 vCPUs (AMD EPYC).", "Together these used 38 vCPU-minutes."]}}